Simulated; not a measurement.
{"property": "how strain changes a hop's barrier", "host": "fcc Rh", "formula": "Rh", "defect": "Mo on a site of Rh paired with a vacancy of Rh", "symbol": "Mo_Rh–v_Rh", "method": "Plane-wave PAW DFT, in a supercell of 108 sites with 4×4×4 k-points, Methfessel–Paxton smearing of 0.2 eV and the defect's own symmetry, at 0 K and without vibrations, dispersion or spin–orbit coupling. The starts are the lowest form and the highest saddle of the lowest path for long-range travel that a search with elastic bands had found in r²SCAN, without strain and with an older build. That path keeps the vacancy within 3.9 Å of the guest. PBEsol relaxed the atoms to 0.005 eV/Å without strain, and to 0.01 at each strain of the series. The saddle, to twice those forces, came from a minimum-mode search on 2×2×2 k-points that tested its curvature and order once but not its ends, and was mostly followed by relaxations across that mode and our own Newton steps along it. r²SCAN and RPBE each moved the atoms again, without strain. Each method has its own lattice and elastic constants, and its cutoff's middle is 390 eV in PBEsol, 450 eV in r²SCAN and 390 eV in RPBE. Each relaxed cell was searched for lower electronic states of that symmetry. A strained one starts from the unstrained structure and magnetic order, so another form may come lower under strain. Dipoles come from the stress less the perfect supercell's, averaged over the defect's own symmetry.", "known_error": "This kind missed its check against measurements. The main methods missed five measured migration volumes, all small and four of them in metals, by 93% of their mean size on average, and one in its sign. PBEsol came within 15% on average of ten activation volumes of diffusion in Cu, Ag, Au and Al, but those are mostly the vacancy's formation. Five interstitials' anisotropies at rest in bcc metals came within 4% on average, though four were measured only as one range. No compound or saddle's anisotropy was checked. The k-mesh suits the barrier and the migration volume, in which its error mostly cancels, but is coarse for each state's own relaxation volume and dipole. ", "definitions": "Strain and stress are positive in tension. The conventional cell's a lies along x and its b in the plane of x and y, and tensors are listed as xx, yy, zz, yz, xz and xy. The elastic dipole is minus the formation energy's slope in the strain, with the atoms' chemical potentials fixed. The relaxation volume is that energy's slope in the pressure, where 1 Å³ is 6.24 meV/GPa. It's the crystal's change of volume at a fixed number of sites. An atom's listed neighbours are only its nearest, and may leave out bonds that are over about a tenth longer. So these volumes and the series leave out the new site that a vacancy's atom may take elsewhere, which its formation volume and enthalpy would include. The barrier is the saddle's energy over the lowest form's, which needn't lie beside it, and leaves out the defect's formation. The migration dipole is the saddle's less the mean over the lowest form's orientations, and a positive migration volume means that pressure raises the barrier. Under biaxial strain the crystal is a film on the named plane with a free face, and under uniaxial stress a bar along the named direction with free sides, both by linear elasticity. Slopes are for the printed orientation under each equivalent plane or direction. The series takes at each sign the one that lowers the energy most, as if the defect could turn, and does so for the form and the saddle separately, so it gives the easiest copy of this hop, which needn't be enough for long-range travel. The barrier's slopes hold only while a strain splits the lowest form's orientations by less than kT.", "notes": [], "host_crystal": {"space_group": "Fm-3m", "a_b_c_Å": {"PBEsol": [3.78, 3.78, 3.78], "r²SCAN": [3.8, 3.8, 3.8], "RPBE": [3.853, 3.853, 3.853]}, "volume_per_atom_Å3": {"PBEsol": 13.5, "r²SCAN": 13.72, "RPBE": 14.3}, "bulk_modulus_GPa": {"PBEsol": 296, "r²SCAN": 282, "RPBE": 239}, "elastic_constants_in_PBEsol_GPa": {"C11": 473, "C12": 208, "C44": 214}}, "lowest_form": {"structure_in_PBEsol": {"point_group_within_0.04_Å": "4mm", "in_words": "One Mo has 12 Rh at 2.65 to 2.67 Å, and lies on a site of Rh, which in the perfect crystal has 12 neighbours at a mean 2.67 Å. A site of Rh, which in the perfect crystal has 12 neighbours at a mean 2.67 Å, is empty, with 12 Rh at 2.63 to 2.64 Å from its middle.", "nearest_atoms_Å": ["Mo 1.88 0.00 0.00", "Rh -0.01 1.86 0.00", "Rh -0.01 0.00 1.86", "Rh -3.75 1.86 0.00", "Rh -3.75 0.00 1.86", "Rh -1.88 1.86 1.86", "Rh -0.01 -1.86 0.00", "Rh -0.01 0.00 -1.86", "Rh -3.75 -1.86 0.00", "Rh -1.88 -1.86 1.86", "Rh -3.75 0.00 -1.86", "Rh -1.88 1.86 -1.86", "Rh -1.88 -1.86 -1.86", "Rh 1.89 1.88 1.88", "Rh 1.89 -1.88 1.88", "Rh 1.89 1.88 -1.88", "Rh 1.89 -1.88 -1.88", "Rh 3.78 1.88 0.00", "Rh 3.78 0.00 1.88", "Rh 3.78 -1.88 0.00"]}, "Bader_charges_and_volumes_in_PBEsol": "Mo +0.99 e and 12.1 Å³", "elastic_dipole_eV": {"PBEsol": [-5.8, -6.1, -6.1, 0.0, 0.0, 0.0], "r²SCAN": [-5.8, -6.0, -6.0, 0.0, 0.0, 0.0], "RPBE": [-5.1, -5.3, -5.3, 0.0, 0.0, 0.0]}, "relaxation_volume_Å3": {"PBEsol": -3.3, "r²SCAN": -3.4, "RPBE": -3.5}}, "saddle": {"structure_in_PBEsol": {"point_group_within_0.04_Å": "mmm", "in_words": "One Mo lies between the sites, with 4 Rh at 2.42 Å. A site of Rh, which in the perfect crystal has 12 neighbours at a mean 2.67 Å, is empty, with 11 Rh at 2.59 to 2.76 Å from its middle. A second has the same distances.", "nearest_atoms_Å": ["Mo 0.00 0.00 0.00", "Rh 0.96 -0.96 2.00", "Rh -0.96 0.96 2.00", "Rh 0.96 -0.96 -2.00", "Rh -0.96 0.96 -2.00", "Rh -2.77 0.89 0.00", "Rh -0.89 2.77 0.00", "Rh 2.77 -0.89 0.00", "Rh 0.89 -2.77 0.00", "Rh -2.81 -0.95 1.88", "Rh 0.95 2.81 1.88", "Rh 2.82 2.82 0.00", "Rh -2.82 -2.82 0.00", "Rh 2.81 0.95 1.88", "Rh -0.95 -2.81 1.88", "Rh -2.81 -0.95 -1.88", "Rh 0.95 2.81 -1.88", "Rh 2.81 0.95 -1.88", "Rh -0.95 -2.81 -1.88"]}, "Bader_charges_and_volumes_in_PBEsol": "Mo +1.01 e and 14.6 Å³", "elastic_dipole_eV": {"PBEsol": [-5.9, -5.9, 5.0, 0.0, 0.0, -0.1], "r²SCAN": [-5.5, -5.5, 4.7, 0.0, 0.0, 0.4], "RPBE": [-5.1, -5.1, 4.4, 0.0, 0.0, 0.4]}, "relaxation_volume_Å3": {"PBEsol": -1.2, "r²SCAN": -1.2, "RPBE": -1.3}}, "hop": {"largest_moves_between_its_ends": "Mo by (1.8, 1.8, 0.0) Å", "barrier_eV": {"PBEsol": 2.08, "r²SCAN": 2.03, "RPBE": 1.91}, "migration_dipole_eV": {"PBEsol": [0.1, 0.1, 11.0, 0.0, 0.0, -0.1], "r²SCAN": [0.5, 0.5, 10.7, 0.0, 0.0, 0.4], "RPBE": [0.2, 0.2, 9.6, 0.0, 0.0, 0.4]}, "migration_volume_Å3": {"PBEsol": 2.0, "r²SCAN": 2.2, "RPBE": 2.2}, "slopes_of_the_barrier": {"meV_per_%_of_biaxial_strain": {"(1 1 1), (1 1 -1)": {"PBEsol": -56, "r²SCAN": -52, "RPBE": -46}, "(1 -1 -1), (1 -1 1)": {"PBEsol": -54, "r²SCAN": -61, "RPBE": -53}}, "meV_per_%_of_strain_under_uniaxial_stress": {"[1 0 0], [0 1 0]": {"PBEsol": 33, "r²SCAN": 30, "RPBE": 28}, "[0 0 1]": {"PBEsol": -109, "r²SCAN": -104, "RPBE": -95}}}, "classical_rates_with_an_assumed_prefactor_of_1e13_per_s": {"at_400_°C": {"log10_of_hops_per_s": {"PBEsol": -2.6, "r²SCAN": -2.2, "RPBE": -1.3}, "factor_at_1_GPa_of_pressure": {"PBEsol": 0.8, "r²SCAN": 0.79, "RPBE": 0.79}, "range_of_the_methods_in_decades": 1.3}}}, "agreement_of_the_methods": "Each of the defect's volumes and slopes has 3 methods. Of the 7 that aren't close to zero, they agree on every sign, and their range is a median 12% of the largest size.", "series_in_PBEsol": {"hydrostatic_pressure": {"volume_change_%": [-1.5, 0.0, 1.5], "pressure_GPa": [4.63, 0.0, -4.26], "lowest_form": {"mean_distance_from_Mo_to_its_12_nearest_Rh_Å": [2.648, 2.66, 2.672], "mean_distance_from_an_empty_site_of_Rh_to_its_neighbours_Å": [2.619, 2.635, 2.653]}, "saddle": {"mean_distance_from_Mo_to_its_4_nearest_Rh_Å": [2.406, 2.417, 2.427], "mean_distance_from_an_empty_site_of_Rh_to_its_neighbours_less_any_that_has_left_its_site_Å": [2.664, 2.678, 2.693]}, "barrier_eV": [2.14, 2.083, 2.028]}, "biaxial_strain_on_(1 1 1)_unless_another_is_named": {"strain_%": [-2.0, -1.0, 0.0, 1.0, 2.0], "stress_GPa": [-14.8, -6.96, 0.0, 6.14, 11.53], "volume_change_per_unit_strain": 1.47, "lowest_form": {"mean_distance_from_Mo_to_its_12_nearest_Rh_Å": [2.636, 2.648, 2.66, 2.672, 2.684], "mean_distance_from_an_empty_site_of_Rh_to_its_neighbours_Å": [2.603, 2.619, 2.635, 2.653, 2.67]}, "saddle": {"plane": ["(1 -1 -1)", "(1 -1 -1)", null, "(1 1 1)", "(1 1 1)"], "mean_distance_from_Mo_to_its_4_nearest_Rh_Å": [2.402, 2.408, 2.417, 2.428, 2.441], "mean_distance_from_an_empty_site_of_Rh_to_its_neighbours_less_any_that_has_left_its_site_Å": [2.652, 2.665, 2.678, 2.694, 2.71]}, "barrier_eV": [2.17, 2.132, 2.083, 2.02, 1.942]}, "uniaxial_stress_along_[1 0 0]_unless_another_is_named": {"strain_%": [-1.0, 0.0, 1.0], "stress_GPa": [-3.49, 0.0, 3.43], "volume_change_per_unit_strain": 0.39, "lowest_form": {"direction": ["[0 1 0]", null, "[1 0 0]"], "mean_distance_from_Mo_to_its_12_nearest_Rh_Å": [2.657, 2.66, 2.663], "mean_distance_from_an_empty_site_of_Rh_to_its_neighbours_Å": [2.631, 2.635, 2.64]}, "saddle": {"direction": ["[1 0 0]", null, "[0 0 1]"], "mean_distance_from_Mo_to_its_4_nearest_Rh_Å": [2.419, 2.417, 2.429], "mean_distance_from_an_empty_site_of_Rh_to_its_neighbours_less_any_that_has_left_its_site_Å": [2.675, 2.678, 2.682]}, "barrier_eV": [2.046, 2.083, 1.976]}}, "run_times": ["PBEsol relaxation and search for lower states of the perfect supercell, in the DFT code (108 atoms): 56 s on 32 vCPUs (AMD EPYC).", "PBEsol relaxation and search for lower states, in the DFT code (107 atoms): 528 s on 32 vCPUs (Intel Xeon).", "PBEsol relaxations and searches for lower states under strain of the perfect supercell, in the DFT code, 6 runs (108 atoms): 118 to 421 s each on 32 vCPUs (AMD EPYC).", "PBEsol relaxations and searches for lower states under strain, in the DFT code, 3 runs (107 atoms): 1,600 to 6,218 s each on 32 vCPUs (Intel Xeon).", "PBEsol saddle search, in the DFT code (107 atoms): 634 s on 32 vCPUs (Intel Xeon).", "PBEsol saddle search and search for lower states, in the DFT code (107 atoms): 405 s on 32 vCPUs (Intel Xeon).", "PBEsol saddle searches and searches for lower states under strain, in the DFT code, 3 runs (107 atoms): 845 to 7,939 s each on 32 vCPUs (AMD EPYC, Intel Xeon).", "r²SCAN relaxation and search for lower states of the perfect supercell, in the DFT code (108 atoms): 114 s on 32 vCPUs (AMD EPYC).", "r²SCAN relaxation and search for lower states, in the DFT code (107 atoms): 1,904 s on 32 vCPUs (AMD EPYC 9755).", "r²SCAN saddle search and search for lower states, in the DFT code (107 atoms): 1,490 s on 32 vCPUs (AMD EPYC 9755).", "RPBE relaxation and search for lower states of the perfect supercell, in the DFT code (108 atoms): 70 s on 32 vCPUs (AMD EPYC).", "RPBE relaxation and search for lower states, in the DFT code (107 atoms): 1,746 s on 32 vCPUs (Intel Xeon).", "RPBE saddle search and search for lower states, in the DFT code (107 atoms): 575 s on 32 vCPUs (Intel Xeon)."]}